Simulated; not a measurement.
{"formula": "BiInBr4", "space_group": "C2/c", "property": "electric field gradients and quadrupole couplings", "method": {"name": "r²SCAN+rVV10", "program": "dft", "known_error": "In our tests on 74 crystals, 83 quadrupole couplings of various elements lay typically 10% from the measured ones, and within 25% four times in five, though small ones can be far off."}, "notes": ["The gradients are for atoms at rest. Vzz is the tensor's principal value of largest size. A coupling is the size of eQVzz/h, for the isotope's tabulated quadrupole moment Q (Stone, IAEA, INDC(NDS)-0833, 2021, and for Bi arXiv:2503.19488). A site's number counts its element's sites in the structure's order. The gradients are calculated with harder PAW data than usual, which can change the gradients at elements other than Bi by about a tenth.", "Spin–orbit coupling is left out, which can move the gradients at and beside Bi and In. In our tests it moved some heavy elements' by next to nothing, and Bi's in Bi₂Se₃ by over half.", "The remaining notes are on the crystal's structure and ground state.", "Without spin–orbit coupling, the gap in r²SCAN+rVV10 of a compound of Pb, Bi or Po can be far wider than the real one, as it is in PbTe and Bi₂Te₃.", "With spin–orbit coupling a gap in r²SCAN+rVV10 is usually too narrow, so it needn't be nearer the real one than the gap without."], "caution": "The crystal's structure or ground state is in some doubt; see the notes after the results.", "values": {"sites": {"Bi": {"Vzz_1e21_V_per_m2": 8.24, "asymmetry": 0.27, "Vzz_axis": "at 80° to its shortest bond (to Br)", "isotope": "209Bi", "quadrupole_coupling_size_MHz": 84.1, "highest_NQR_line_MHz": 13.9}, "In": {"Vzz_1e21_V_per_m2": 3.26, "asymmetry": 0.63, "isotope": "115In", "quadrupole_coupling_size_MHz": 60.8, "highest_NQR_line_MHz": 9.81}, "Br1": {"Vzz_1e21_V_per_m2": -23.9, "asymmetry": 0.16, "isotope": "79Br", "quadrupole_coupling_size_MHz": 178, "highest_NQR_line_MHz": 89.4}, "Br2": {"Vzz_1e21_V_per_m2": 24.7, "asymmetry": 0.4, "isotope": "79Br", "quadrupole_coupling_size_MHz": 184, "highest_NQR_line_MHz": 94.4}}}, "structure": {"cell": {"a": 10.674, "b": 15.405, "c": 6.968, "beta": 130.38}, "sites": [["Bi", "4e", 0, 0.075, 0.25], ["In", "4e", 0, 0.357, 0.25], ["Br", "8f", 0.2264, 0.0544, 0.7912], ["Br", "8f", 0.1571, 0.1999, 0.1844]], "relaxed_in": "r²SCAN+rVV10", "starting_structure": "a calculated one from the Alexandria database"}, "ground_state": {"method": "r²SCAN+rVV10", "program": "dft", "energy_above_hull_meV_per_atom": 100, "magnetic_order": "none"}, "notes_on_the_results": {"notes": ["By Löwdin's projections, Bi's p orbital along the axis of Vzz holds 0.66 electrons, and the two across it 0.68 each on average. These counts move charge from anions to cations, so they compare only between sites with like neighbours, and to about 0.03 electron. In our tests an imbalance of under 0.2 electron followed the gradient poorly.", "The remaining notes are on the crystal's structure and ground state.", "The crystal's relaxation moved far from the starting structure."]}, "run_times": {"this_property": ["r²SCAN+rVV10 single point with electric field gradients (12 atoms, 96 k-points, 800 eV cutoff): 55 s on 16 vCPUs (Intel Xeon).", "r²SCAN+rVV10 single point (12 atoms, 96 k-points): 18 s on 16 vCPUs (Intel Xeon).", "Together these used 19 vCPU-minutes."]}}